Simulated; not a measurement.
{"formula": "InAs", "space_group": "P6_3mc", "property": "point defect", "of": {"defect": "In vacancy"}, "method": {"name": "HSE06 supercell at one k-point, with the atoms held where r²SCAN+rVV10 left them after a search in PBEsol, and corrected for its size", "program": "VASP 6.6.1, with our DFT code for the band gap and the permittivities, our DFT code for the step to the valence-band top, and pydefect 0.10.1 for the correction", "known_error": "This sort of defect wasn't checked systematically, but donors' levels deeper than 0.1 eV were 0.3 eV from measured ones on average, and anion vacancies' 0.5 eV. Any check of this hybrid's levels against measurement, here or in the notes, used r²SCAN's step from the supercell's highest filled level to the valence-band top. None was repeated with the hybrid's own step, which is used here. That step is calculated in our DFT code, and is taken to be the same in VASP."}, "notes": ["A shallow level's depth isn't the hybrid's own, since the model takes its mass and permittivity from the study in r²SCAN."], "caution": "Some of these results are doubtful; see the notes after them.", "values": {"host_band_gap_eV": 0.47, "stable_charges": [3, 1, 0], "transition_levels": [{"charges": "+3/+1", "above_valence_band_eV": 0.1, "below_conduction_band_eV": 0.37}, {"charges": "+1/0", "above_valence_band_eV": 0.47, "below_conduction_band_eV": 0.0, "kind": "shallow donor"}]}, "structure": {"cell": {"a": 4.291, "c": 7.054}, "sites": [["In", "2b", "1/3", "2/3", 0], ["As", "2b", "1/3", "2/3", 0.3743]], "relaxed_in": "r²SCAN+rVV10", "starting_structure": "a calculated one from the Open Quantum Materials Database"}, "ground_state": {"method": "r²SCAN+rVV10", "program": "our DFT code", "energy_above_hull_meV_per_atom": 7, "magnetic_order": "none"}, "notes_on_the_results": {"notes": ["Charges from +3 to −3 were calculated, in a supercell of 48 atoms whose images lie 11.1 Å apart. There, at one mean-value k-point, away from Γ, VASP relaxed about 33 defect structures with PBEsol, and then, with r²SCAN+rVV10, the best at each charge that the defect held. A relaxation stops, often at its first step in the second functional, once it is predicted to gain under 4 meV more in the first or 8 meV in the second, and that gain is counted. One that runs out of steps may have up to 50 meV left. The size correction (after Kumagai and Oba) uses a static permittivity of 13.1 to 14.5 by axis, from our DFT code's perturbation theory with r²SCAN. That functional gives this crystal a direct gap of only 0.21 eV, so the permittivity is a rough one, from a coarse k-mesh that avoids the points of high symmetry.", "VASP then ran HSE06 on seven of the defect's structures and on the perfect cell, with the atoms held. Those are the states that were stable in r²SCAN or might become so, and the hybrid hasn't tested any other charge. The valence-band top is the perfect cell's highest level, moved by HSE06's own step from its k-point to the true top, and the gap of 0.5 eV is HSE06's by our DFT code. The step from the perfect cell's highest filled level to the valence-band top is 0.32 eV, by two HSE06 runs in our DFT code on r²SCAN+rVV10's structures: the perfect supercell at its one k-point, and the crystal's own cell on a k-mesh. Having only one k-point shifts that level, usually downwards through the exact exchange, and counting the step from it cancels that error.", "As the Fermi level rises through the gap, the defect's charge goes from +3 to +1, then 0. (+3/+1) lies 0.10 eV above the valence-band top and 0.37 eV below the conduction-band bottom. It takes more than one electron at once (negative U), and there the charge +2 lies 0.27 eV higher. (+1/0) is shallow: no deeper state of its electron was found, and a hydrogen-like model with a calculated band mass of 0.049 free-electron masses binds it by under 0.01 eV. No negative state was found to be stable in the gap (though the crossing (+1/−2) lies only 0.14 eV inside the conduction band).", "Counting from the valence-band top, the study from r²SCAN+rVV10's energies, in the same gap, has (+1/0) shallow, under 0.01 eV from the conduction-band bottom by a hydrogen-like model.", "At a charge of +1, one As atom nearby moves 2.6 Å, into the empty site, and then has 3 As at 2.51 Å. At a charge of +3, one As atom nearby moves 2.5 Å, into the empty site, and then has 3 As at 2.50 Å.", "Where this defect's charge is +3, an atom has left its site, or a carrier lies some way off, so the defect has no clear centre. The size correction's point charge is then put at whichever of several places, among the defect's parts, makes the correction largest. One point charge describes so extended a defect only roughly, so that energy and its levels are less sure.", "At a charge of −1 or above, the vacancy's holes can bond the anions around it in many ways. So further starting structures brought those anions together, or moved one towards the empty site. The most promising new structures, if any, were also relaxed in r²SCAN+rVV10, and count where it finds them clearly lower. A still lower one isn't ruled out. That near the valence-band top, and at so high a charge, (+3/+1) may not lie in the gap at all, given the error of the correction for the cell's size.", "At a charge of +1 and +3 it has in effect become As on In's site beside a vacancy of As. No barrier to that change was calculated, so a plain vacancy may persist, with other levels. With so narrow a gap in r²SCAN the bands are far from parabolic, so the band mass is rough, and so is a shallow level's depth. Only the nearest neighbours are listed, so longer bonds may be left out.", "Any figure here that rests on the energy at a charge of +2 may be only rough. The size correction takes the defect for one point charge, which fits at least one of its states there poorly.", "The remaining notes are on the crystal's structure and ground state.", "The crystal lies 7 meV per atom above another structure of this formula, a measured one (COD 1537448) in space group F-43m.", "In r²SCAN+rVV10, a gap as narrow as this crystal's is often half the real one, or less."]}, "run_times": {"this_property": ["Our DFT code, r²SCAN single point, 2 runs (4 atoms): 6 s (108 k-points) and 10 s (486 k-points) on 4 vCPUs (Intel Xeon).", "Our DFT code, r²SCAN single point with band energies, 3 runs (4 atoms): from 6 s (245 k-points, bands at 3 k-points) to 14 s (245 k-points, bands at 112 k-points) on 4 vCPUs, summing to 28 s.", "Our DFT code, HSE06 single point (4 atoms, 196 k-points): 16 s on 16 vCPUs (AMD EPYC).", "Our DFT code, HSE06 single point with band energies (4 atoms, 196 k-points, bands at 3 k-points): 43 s on 16 vCPUs (AMD EPYC).", "Our DFT code, r²SCAN DFPT permittivity and Born charges with their ground state (4 atoms, 75 k-points): 95 s on 4 vCPUs (AMD EPYC).", "Our DFT code, r²SCAN DFPT Γ-point phonons with their ground state (4 atoms, 75 k-points): 3.8 min on 4 vCPUs (AMD EPYC).", "pydefect, finite-size charge corrections, 44 runs: 2 to 5 s each on 4 vCPUs, summing to 2.1 min.", "Our DFT code, HSE06 single point of the perfect supercell for the step to the valence-band top (48 atoms, 1 k-point): 24 s on 16 vCPUs (Intel Xeon).", "Our DFT code, HSE06 single point with band edges for the step to the valence-band top (4 atoms, 196 k-points): 11 s on 16 vCPUs (Intel Xeon).", "Its runs, timed or not, include those on the perfect crystal, and the semilocal search for the defect's structures."]}}